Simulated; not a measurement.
{"formula": "SrCrIrP2", "space_group": "I-4m2", "property": "magnetocrystalline anisotropy and orbital moments", "method": {"name": "r²SCAN with spin–orbit coupling, in the projected form, by second variation, summed by tetrahedra", "program": "dft", "known_error": "On 20 ferromagnetic metals in our tests, given their measured structures and orders, it had the measured easy direction for 16 and the anisotropy constant within a factor of two for 10, but another order can reverse its sign. r²SCAN has no unique form for spins that can tilt. On 60 random magnets with small cells, in the DFT code but with smearing, older PAW data and coarser k-meshes, the spin–orbit part in its multicollinear form, which we trust less, differed from the projected form's by a median of 21%, and had the other sign for 6. In the projected form, second variation came within 10% of self-consistent runs for 56 of the 58 of those that had both."}, "notes": ["With so heavy an element, second variation can be a third off a self-consistent result.", "The anisotropy is for 0 K, and includes the dipolar energy. We haven't tested the orbital moments against measurements.", "The remaining notes are on the crystal's structure and ground state.", "r²SCAN can give a metal moments that are too large, or that the real one lacks, and can choose the wrong order."], "structure": {"cell": {"a": 3.945, "c": 11.939}, "sites": [["Sr", "2a", 0, 0, 0], ["Cr", "2c", 0, 0.5, 0.25], ["Ir", "2d", 0, 0.5, 0.75], ["P", "4e", 0, 0, 0.3575]], "relaxed_in": "r²SCAN", "starting_structure": "a calculated one from the Alexandria database"}, "values": {"anisotropy_constant_MJ_per_m3": -1.94, "anisotropy_energy_meV_per_magnetic_atom": -1.1, "easy_plane_at_right_angles_to": "c", "direction_is_clear_of_the_k_point_error": true, "orbital_moments_μB": {"spins along c": {"Cr": 0.046, "Ir": 0.042, "P": 0.003}, "spins along a": {"Cr": 0.045, "Ir": 0.0, "P": 0.006}}}, "ground_state": {"method": "r²SCAN", "program": "dft", "energy_above_hull_meV_per_atom": 0, "magnetic_order": "antiferromagnetic"}, "notes_on_the_results": {"notes": ["In the calculated order, spins are parallel out to 5.58 Å, and opposed in all of the Cr–Cr pairs at 6.59 Å and in none at 7.89 Å. The real crystal's pattern can be another.", "Spin–orbit coupling is added to the collinear state by second variation. In r²SCAN the spin moments within atomic spheres are Cr ±2.42, Ir ±0.12, P ±0.09 μB.", "The spins lie in the plane at right angles to c. Along c they cost 1.13 meV per magnetic atom more, so K = −1.94 MJ/m³, to within about 0.20 from the k-points and how they are summed.", "In meV per magnetic atom, the energy along a less that along c is made of −1.08 from spin–orbit coupling in second variation with smearing, −0.02 from removing the smearing and −0.03 from the dipolar fields between the atoms (without a sample's shape). Half the change in each element's spin–orbit energy is Sr +0.07, Cr +0.49, Ir −1.91, P +0.07. That splits what two elements cause together equally between them, and would add up to the first part if second order were exact.", "Orbital moments are means over a site's atoms, projected on orthogonalised (Löwdin) atomic orbitals, in second variation, and positive where parallel to the atom's spin.", "The dipolar part is summed over the spin density of the run without spin–orbit coupling. It leaves out each atom's field on itself, taking an atom to be all the points that lie nearest to it. With touching spheres as the atoms, it would be −0.02 meV per magnetic atom, in place of −0.03.", "In its projected form, r²SCAN sees the spin density only along the direction that is being tested, so a tilt of the spins away from that direction has no exchange field.", "The finest k-mesh has 5,400 points. The directions' energies are summed on it by tetrahedra, which have no smearing but converge more slowly with the k-mesh. The density, the spin and orbital moments and the elements' shares have a Gaussian smearing of 0.1 eV. The PAW data and the cutoff, of 627 eV, are the defaults of the DFT code."]}, "run_times": {"this_property": ["r²SCAN single point (10 atoms, 200 k-points, spin-polarised): 22 s on 4 vCPUs (Intel Xeon).", "NumPy and SciPy, dipolar sum over the spin density: 4 s on 4 vCPUs (Intel Xeon).", "r²SCAN single point with force-theorem magnetic anisotropy, continued from the converged state, 2 runs (10 atoms, 200 k-points, spin-polarised): 4.1 min (1,600-point k-mesh for the non-self-consistent bands) and 8.4 min (5,400-point k-mesh for the non-self-consistent bands) on 4 vCPUs (Intel Xeon).", "Together these used 52 vCPU-minutes."]}}